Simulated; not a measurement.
{"formula": "LiZrPdTl", "space_group": "F-43m", "property": "spin–orbit splittings at the band edges", "method": {"name": "r²SCAN with spin–orbit coupling", "program": "dft", "known_error": "In our tests on 11 semiconductors with no atom heavier than tellurium, r²SCAN's split-off energies were typically 5% under the measured ones (in Carrier and Wei, arXiv:cond-mat/0403409), while its gaps are usually too narrow, and its spin splittings have had only one test against measurement (Sakano et al., arXiv:1205.3005)."}, "notes": ["The bands, and so the gap, were made self-consistent with spin–orbit coupling, with no atom moved.", "Coordinates of k are in the reciprocal axes of the conventional cell.", "The remaining notes are on the crystal's structure and ground state.", "In an intermetallic compound, boride, carbide or silicide of a transition metal, the gap in r²SCAN can be too wide as well as too narrow."], "structure": {"cell": {"a": 6.545}, "sites": [["Li", "4a", 0, 0, 0], ["Zr", "4c", 0.25, 0.25, 0.25], ["Pd", "4b", 0.5, 0.5, 0.5], ["Tl", "4d", 0.75, 0.75, 0.75]], "relaxed_in": "r²SCAN", "starting_structure": "a calculated one from the Open Quantum Materials Database"}, "values": {"r²SCAN_gap_without_the_coupling_eV": 0.62, "r²SCAN_gap_with_the_coupling_eV": 0.62, "valence_top_at": "near k = (0.25, 0.23, 0)", "conduction_bottom_at": "near k = (0.98, 0.02, 0.02)", "valence_spin_splitting_meV": 12, "conduction_spin_splitting_meV": 21, "conduction_spin_splitting_coefficient_α_eV_Å": 0.38}, "ground_state": {"method": "r²SCAN", "program": "dft", "energy_above_hull_meV_per_atom": 17, "magnetic_order": "none"}, "notes_on_the_results": {"notes": ["Without the coupling, neither edge is a threefold level that lies clear of the other bands, so no split-off energy is given.", "Spins at the valence edge: the band's two branches lie 12 meV apart. The edge is a valley away from the k-points at which time reversal makes them meet, so it has no linear coefficient.", "Spins at the conduction edge: the band's two branches lie 21 meV apart. The edge lies 0.035 Å⁻¹ from X, where time reversal makes them meet, and 5.1 meV lower than the band there. Near X they part by 2αk, with a linear coefficient α of 0.38 eV Å across [1 0 0] and next to nothing along it. The spins turn the opposite way to k as k goes round the point, in Dresselhaus's pattern. Their component along any one axis makes up at most 50% of their squared length, with each direction of k weighted by its splitting squared. The points that are equivalent to it, or nearly, have other axes, and over them all the share is 33%. Rashba's pattern makes up 0% of the spins' squared length, with the same weights."]}, "run_times": {"this_property": ["r²SCAN+SOC single point with band energies (4 atoms, 6×6×6 k-mesh, with a search for the band edges over many further k-points): 17 s on 4 vCPUs (Intel Xeon)."]}}